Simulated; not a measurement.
{"formula": "Mg4VO5", "space_group": "I4/m", "property": "refractive index and optical absorption", "method": {"name": "r²SCAN+U by independent particles, moved to HSE06's gap, without excitons, local fields, phonons or spin–orbit coupling", "program": "dft", "known_error": "We have no test on magnets, and in our tests on 54 other crystals with direct gaps over 1.2 eV, it missed the refractive index measured below the gap by 3% on average."}, "notes": ["In a magnet one shift for all transitions is crude, and those within an ion's own shell, which colour many such crystals, are missing.", "The onsets share the error of HSE06's gap. In our tests on seven magnetic oxides of Ti or V, HSE06's gap was 0.9 to 2.2 eV wider than the measured one.", "The remaining notes are on the crystal's structure and ground state.", "In our tests on oxides, the gap in r²SCAN with a U missed measured ones by 0.5 eV on average, and was about as often too wide as too narrow.", "r²SCAN+U can choose the wrong magnetic order, or give one to a crystal that really has none."], "caution": "The crystal's structure or ground state is in some doubt; see the notes after the results.", "structure": {"cell": {"a": 6.692, "c": 4.237}, "sites": [["Mg", "8h", 0.1995, 0.3988, 0], ["V", "2a", 0, 0, 0], ["O", "2b", 0, 0, 0.5], ["O", "8h", 0.1035, 0.6944, 0]], "relaxed_in": "r²SCAN+U (U = 1 eV on V)", "starting_structure": "a calculated one from the Alexandria database"}, "values": {"refractive_index_at_long_wavelengths": 1.8, "electronic_permittivity": 3.25, "refractive_index_at_589_nm": 1.83, "refractive_index_at_589_nm_by_polarisation": {"across c": 1.81, "along c": 1.85}, "birefringence_at_long_wavelengths": 0.028, "birefringence_at_589_nm": 0.034, "abbe_number": 47, "onset_of_direct_absorption_at_1_per_μm_eV": 4.8, "onset_above_band_gap_eV": 1.55, "onset_of_direct_absorption_at_10_per_μm_eV": 5.09, "direct_absorption_at_589_nm_per_μm": 0, "efficiency_of_an_ideal_solar_cell_0.5_μm_thick_by_direct_absorption_percent": 0.1}, "ground_state": {"method": "r²SCAN+U", "program": "dft", "energy_above_hull_meV_per_atom": 12, "magnetic_order": "antiferromagnetic"}, "notes_on_the_results": {"notes": ["Every transition is moved up by 0.69 eV, which makes the least direct gap 3.24 eV, as in HSE06. That is also its band gap.", "The transition across r²SCAN+U's least direct gap is forbidden or nearly so: its Kane energy 2|p|²/m is under 0.01 eV. No transition at that point up to 3.0 eV higher has a mean Kane energy of 1 eV.", "Direct absorption that is under 1 per μm, but can still matter in a thick piece, begins at the least direct gap of 3.24 eV.", "The polarisations' onsets lie close together: their spread, from where one reaches 1 per μm to where all do, is 0.01 eV.", "Up to 10 eV, the mean ε₂, smoothed, has peaks of 1.6 at 5.2 eV and 4.8 at 9.5 eV.", "The remaining notes are on the crystal's structure and ground state.", "The lowest calculated mixture of competing phases rests on the fitted energy of V, with which that metal's compounds are usually off by 0.1 eV for each of its atoms, and seldom by over 0.3. Alloys and other metal-rich compounds of V are left out in r²SCAN+U, and one of them might lower the mixture."]}, "run_times": {"this_property": ["HSE06 single point (40 atoms, 3×3×3 k-mesh, spin-polarised): 1.9 min on 16 vCPUs (AMD EPYC).", "r²SCAN+U single point with independent-particle optics, 2 runs (40 atoms, 96 k-points, spin-polarised): 36 s (1 k-point for the optics, 76 empty bands) and 13 min (115 empty bands) on 16 vCPUs (AMD EPYC).", "Together these used 4.1 vCPU-hours."]}}